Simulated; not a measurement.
{"formula": "Y2Sb", "space_group": "I4/mmm", "property": "optical response and colour of a metal", "method": {"name": "r²SCAN+rVV10", "program": "dft", "known_error": "In our tests on 21 metals, its reflectance near 633 nm missed the measured one by 4 percentage points in the median, but by 19 to 28 in copper, TiN and AuAl₂, and in an earlier test by 38 in VN."}, "notes": ["The spectrum is that of independent particles, without local fields or spin–orbit coupling. The free electrons' damping isn't calculated, but taken as 0.1 eV. The transitions between bands are smeared by 0.1 eV, and their lifetimes, which would smooth peaks and dips, are left out.", "A reflectance is a flat surface's at normal incidence, and the colour is that of its mirror reflection in daylight. They and ε are means over polarisations. The film is free-standing and has that mean ε, and the sunlight is AM1.5G. The sphere is far smaller than the wavelength, and a value for a range is a mean over photon energy. The dip is the lowest clear local minimum from 390 to 750 nm, and its place is only rough.", "These are the figures of the magnetic order that is given, and can change much with that order. The plasma energy and colour can be far off if the moments are false.", "The lowest plasmon is taken as the first energy at which ε₁ rises through zero with an ε₂ under 2, or under 5 if that zero is sharp. The strongest peak of energy loss can lie far higher. Over 8 eV ε₁ often grazes zero, so the plasmon can be many eV wide, and another zero could have counted. Its energy hasn't been tested against measurement."], "caution": "The crystal's structure or ground state is in some doubt; see the notes after the results.", "values": {"unscreened_plasma_energy_of_free_electrons_eV": 2.87, "least_unscreened_plasma_energy_over_polarisations_eV": 2.16, "polarisation_of_plasmon_and_onset": "across c", "lowest_plasmon_eV": 14.15, "interband_onset_eV": null, "reflectance_percent": {"450 nm": 40, "550 nm": 33, "633 nm": 35, "650 nm": 36}, "permittivity_at_633_nm": {"ε1": 4.5, "ε2": 9.2}, "dip_in_reflectance": {"wavelength_nm": 550, "reflectance_percent": 33}, "interband_ε2": {"0.5 eV": 30, "0.75 eV": 21, "1 eV": 20, "1.25 eV": 14, "1.5 eV": 12, "2 eV": 9.0, "3 eV": 12, "5 eV": 10}, "colour_CIELAB": {"L*": 65, "a*": 2, "b*": -6, "C*": 7}, "sunlight_absorbed_by_an_opaque_piece_percent": 56, "daylight_through_a_10_nm_film_percent": 42, "width_of_hyperbolic_range_eV": 0.0, "absorption_of_a_small_sphere_in_water_um2_per_um3": {"400 to 700 nm": 14, "700 to 1350 nm": 9.1}, "mean_interband_ε2_from_800_to_2500_nm": 19}, "structure": {"cell": {"a": 4.443, "c": 16.944}, "sites": [["Y", "4c", 0, 0.5, 0], ["Y", "4e", 0, 0, 0.1787], ["Sb", "4e", 0, 0, 0.3622]], "relaxed_in": "r²SCAN+rVV10", "starting_structure": "a calculated one from the Open Quantum Materials Database"}, "ground_state": {"method": "r²SCAN+rVV10", "program": "dft", "energy_above_hull_meV_per_atom": 30, "magnetic_order": "ferromagnetic"}, "notes_on_the_results": {"notes": ["The free electrons' plasma energy is 2.87 eV (3.2 across c and 2.2 along c). The plasmon is given for light polarised across c, where the crystal conducts best. That polarisation's ε₁ first rises through zero at 1.56 eV, but with an ε₂ of 10 that is too damped to count as a plasmon. The lowest zero that is sharp, or has little loss, is the plasmon at 14.15 eV.", "Up to 8 eV, the mean ε₂ of the transitions between bands has local peaks of 12 at 2.7 eV and 11 at 4.6 eV. For light polarised across c, the ε₂ of the transitions between bands is already over 1 at 0.3 eV, the lowest energy that is looked at, so no onset is given. A clear window, in which it stays under 1 just above the plasmon, is looked for only where the plasmon lies under 5 eV.", "At 633 nm, depending on the polarisation, it reflects 34% across c and 37% along c, a contrast of 3 points.", "The absorption of a small sphere of it in water has no strong, clear peak between 0.5 and 5 eV, but rises to 49 μm² per μm³ by 5 eV. The sphere's plasmon needs ε₁ near −3.5 and a small ε₂.", "From 0.43 eV to 1.56 eV, ε₁ is negative for one polarisation and positive for another, and that is the widest of several such stretches. But to count as hyperbolic it has to be larger in size than ε₂ in both, and no such range is 0.05 eV wide. Within that stretch it comes nearest at 1.16 eV, where ε is −4.1 + 17i across c and 7.1 + 16i along c.", "The remaining notes are on the crystal's structure and ground state.", "Another structure of this formula, one built by analogy with a form of Sc₂Sb, in space group P4/nmm, lies 24 meV per atom below the crystal.", "DFT often gives a metal weak moments that the real one lacks, so this one's may not be real."]}, "run_times": {"this_property": ["r²SCAN+rVV10 single point with independent-particle optics (6 atoms, 512 k-points, 106 bands, k·p interpolation between the k-points, spin-polarised): 2.9 min on 4 vCPUs (Intel Xeon)."]}}